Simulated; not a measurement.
{"formula": "AgIn2PSe2", "space_group": "I-4m2", "property": "dielectric response", "method": {"name": "r²SCAN perturbation theory for the field, and r²SCAN+rVV10 finite displacements for the vibrations, at 0 K", "program": "dft"}, "notes": ["In our tests on crystals that have gaps under 1.5 eV and no Pb or Bi, the electronic permittivity was up to 40% off.", "The indices and the reflectance, at normal incidence, hold well below the gap and above the vibrations, and the polarisability is by Clausius and Mossotti's relation. A single permittivity is a mean over directions, and the single index and the reflectance follow from the mean electronic permittivity. The principal indices are listed lowest first, and the birefringence is their spread.", "Tensors have x along a and y in the plane of a and b, and a Born tensor is that of the atom at its site's listed position, with a row for each direction of the field.", "The listed frequencies are harmonic, at Γ and transverse, with each degenerate set given once. Stability away from Γ wasn't calculated.", "The static permittivity is for a cell that keeps its shape, so it leaves out any part from a piezoelectric strain.", "The remaining notes are on the crystal's structure and ground state.", "r²SCAN+rVV10 puts Cu's and Ag's filled d levels too high, so such a compound's gap is typically 0.6 to 1.1 eV too narrow, and can close."], "caution": "Some of these results are doubtful; see the notes after them.", "structure": {"cell": {"a": 4.18, "c": 18.456}, "sites": [["Ag", "2a", 0, 0, 0], ["In", "4e", 0, 0, 0.3289], ["P", "2c", 0, 0.5, 0.25], ["Se", "4f", 0, 0.5, 0.5865]], "relaxed_in": "r²SCAN+rVV10", "starting_structure": "a calculated one, made by putting other elements into a structure from the Materials Project or the Crystallography Open Database and relaxing it with the learned potential PET-OMat"}, "values": {"static_permittivity": 12.0, "electronic_permittivity": 9.07, "ionic_permittivity": 2.89, "refractive_index": 3.01, "principal_refractive_indices": [2.968, 3.033, 3.033], "birefringence": 0.066, "reflectance_below_the_gap": 0.251, "electronic_polarisability_Å3_per_formula_unit": 28.1, "static_permittivity_tensor": [[12.5, 0, 0], [0, 12.5, 0], [0, 0, 11.0]], "electronic_permittivity_tensor": [[9.2, 0, 0], [0, 9.2, 0], [0, 0, 8.81]], "born_charges_e": [{"site": "Ag", "mean": 1.35, "tensor": [[1.27, 0, 0], [0, 1.27, 0], [0, 0, 1.5]]}, {"site": "In", "mean": 2.64, "tensor": [[2.87, 0, 0], [0, 2.76, 0], [0, 0, 2.29]]}, {"site": "P", "mean": -2.45, "tensor": [[-2.59, 0, 0], [0, -2.59, 0], [0, 0, -2.17]]}, {"site": "Se", "mean": -2.09, "tensor": [[-1.48, 0, 0], [0, -2.84, 0], [0, 0, -1.96]]}], "infrared_active_frequencies_cm-1": [27, 56, 109, 145, 190, 196, 313, 317], "permittivity_that_each_adds": [0.0, 0.07, 0.11, 0.64, 0.4, 0.93, 0.53, 0.21], "other_optical_frequencies_cm-1": [119, 220], "highest_polar_longitudinal_frequency_cm-1": 329}, "ground_state": {"method": "r²SCAN+rVV10", "program": "dft", "energy_above_hull_meV_per_atom": 16, "magnetic_order": "none"}, "notes_on_the_results": {"notes": ["The least direct gap is only 0.33 eV in r²SCAN, whose gaps are usually too narrow, so the electronic permittivity and the figures that follow from it may be too large. In our tests r²SCAN's ε∞ was 7% above measurement in GaAs, but 29% in Cu₂O, whose band edge has d states.", "Of the 2.89 that the ions add to the mean permittivity, 0.93 comes from the vibration at 196 cm⁻¹ (kinetic energy 63% Se and 36% In), 0.64 from that at 145 cm⁻¹ (69% Se and 30% Ag) and 0.53 from that at 313 cm⁻¹ (84% P and 16% In). The lowest vibration that adds 0.1 or more is at 109 cm⁻¹ (76% Ag and 18% In), and adds 0.11. The polar vibrations' mean frequency, weighted by what each adds and taken over inverse squares, is 185 cm⁻¹. That leaves out those under 109 cm⁻¹, which together add only 0.08.", "The lowest optical vibration's kinetic energy is 50% Ag, 24% In and 23% Se, and the highest one's 88% P and 12% In."], "on_the_method": {"known_error": "In our tests against measurements, in r²SCAN, electronic permittivities over 5, in transition metals' compounds, were typically 16% too high (12 crystals), and static ones under 20 in those compounds were 13% off (10, mostly measured at room temperature)."}}, "run_times": {"this_property": ["r²SCAN+rVV10 finite-difference Γ-point phonons with their ground state (6 atoms, 243 k-points): 40 s on 16 vCPUs (AMD EPYC).", "r²SCAN DFPT permittivity and Born charges with their ground state (6 atoms, 243 k-points, 243-point k-mesh for the density and further k-points of its own for the field's response): 28 s on 16 vCPUs (AMD EPYC).", "Together these used 18 vCPU-minutes."]}}